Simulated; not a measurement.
{"formula": "MgRh4Zn2Sn", "space_group": "R-3m", "property": "Bader charges", "method": {"name": "r²SCAN, with Bader's analysis of the density", "program": "our DFT code", "known_error": "In our tests on over 100 crystals, our DFT code's and VASP's mean charges of an element differed by 0.01 e in the median, and by about 0.3 e at most, in perchlorates, where our DFT code's match a calculation with all the electrons."}, "notes": ["Sites are numbered by element in the order of the structure's list, and are given only where an element's atoms differ by 0.05 e or more.", "A Bader charge is not an oxidation state: in a salt it's usually smaller, and in an alloy it also counts how the atoms share the space.", "Our own script averages the atoms' charges, and gives any maximum of the density on a bond between two like atoms of a non-metal or metalloid to those atoms.", "Electrons between the atoms, as in an electride, count as an atom's unless the density has a maximum there.", "The values leave out spin–orbit coupling."], "structure": {"cell": {"a": 4.337, "c": 21.281}, "sites": [["Mg", "3a", 0, 0, 0], ["Rh", "6c", 0, 0, 0.126], ["Rh", "6c", 0, 0, 0.3765], ["Zn", "6c", 0, 0, 0.255], ["Sn", "3b", 0, 0, 0.5]], "relaxed_in": "r²SCAN", "starting_structure": "a calculated one from the Alexandria database"}, "values": {"mean_charges_e": {"Mg": 1.61, "Rh": -0.8, "Zn": 0.39, "Sn": 0.81}, "charges_of_unlike_sites_e": {"Rh1": -0.7, "Rh2": -0.9}, "mean_basin_volumes_Å3": {"Mg": 5.0, "Rh": 18.3, "Zn": 11.5, "Sn": 14.3}}, "ground_state": {"method": "r²SCAN", "program": "our DFT code", "energy_above_hull_meV_per_atom": 11, "magnetic_order": "none"}, "run_times": {"this_property": ["Our DFT code, r²SCAN single point with Bader charges (8 atoms, 864 k-points): 28 s on 4 vCPUs (AMD EPYC)."]}}